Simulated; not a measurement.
{"formula": "NaLiBeF4", "space_group": "Pnma", "property": "effective masses", "method": {"name": "r²SCAN without spin–orbit coupling or phonons, as the bare bands' conductivity masses, averaged over each edge's carriers at 300 K", "program": "The DFT code and BoltzTraP2 26.3.1", "known_error": "We have no test on bands as narrow as its holes', whose masses depend strongly on the functional, and whose real carriers often hop as small polarons, while in our tests the electrons' masses of 12 semiconductors were 8% off HSE06's."}, "notes": ["A carrier's mass is the harmonic mean over directions.", "The distance to the next band is the least at one k-point, among the states within 0.1 eV of the edge.", "The remaining notes are on the crystal's structure and ground state.", "The gap of a halide in r²SCAN is typically 25 to 35% too narrow, by our tests."], "values": {"electron_mass_mₑ": 0.7, "electron_masses_by_direction_mₑ": {"along b": 0.69, "along a": 0.69, "along c": 0.71}, "electron_density_of_states_mass_mₑ": 0.7, "effective_density_of_conduction_states_at_300_K_per_cm3": 1.5e+19, "conduction_bottom_at": "Γ", "distance_to_the_next_conduction_band_eV": 0.86, "hole_mass_mₑ": 13, "hole_masses_by_direction_mₑ": {"along c": 8.3, "along b": 14, "along a": 27}, "hole_density_of_states_mass_mₑ": 17, "effective_density_of_valence_states_at_300_K_per_cm3": 1.8e+21, "valence_top_at": "Γ", "distance_to_the_next_valence_band_eV": 0.0}, "structure": {"cell": {"a": 10.69, "b": 6.13, "c": 4.594}, "sites": [["Na", "4c", 0.2265, 0.25, 0.4682], ["Li", "4a", 0, 0, 0], ["Be", "4c", 0.4216, 0.25, 0.9], ["F", "4c", 0.0535, 0.25, 0.7496], ["F", "4c", 0.4241, 0.25, 0.2329], ["F", "8d", 0.1443, 0.5464, 0.2681]], "relaxed_in": "r²SCAN", "starting_structure": "a calculated one from the Materials Project"}, "ground_state": {"method": "r²SCAN", "program": "dft", "energy_above_hull_meV_per_atom": 0, "magnetic_order": "none"}, "run_times": {"this_property": ["r²SCAN single point with band energies, 5 runs (28 atoms, 36 k-points): from 8 s (bands at 40 k-points) to 46 s (bands at 320 k-points) on 16 vCPUs, summing to 2.0 min.", "r²SCAN single point with band energies (28 atoms, 36 k-points, bands at 14 k-points): 14 s on 4 vCPUs (Intel Xeon).", "BoltzTraP2, band interpolation and Boltzmann transport (28 atoms, 18 bands, 382 irreducible k-points): 16 s on 4 vCPUs (AMD EPYC).", "Together these used 34 vCPU-minutes."]}}